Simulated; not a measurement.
{"formula": "CsRhIrSb2", "space_group": "I-4m2", "property": "Mössbauer parameters", "of": {"nucleus": "193Ir"}, "method": {"name": "r²SCAN+rVV10", "program": "dft", "known_error": "These runs use's own PAW data, which differ from the ground state's."}, "notes": ["Spin–orbit coupling is left out, which can move the gradients at and beside Ir and Sb. In our tests it moved some heavy elements' by next to nothing, and Bi's in Bi₂Se₃ by over half."], "values": {"sites": {"Ir": {"isomer_shift_mm_per_s": -0.64, "quadrupole_splitting_mm_per_s": 1.65, "Vzz_1e21_V_per_m2": 10.7, "asymmetry": 0, "Vzz_axis": "along c"}}}, "structure": {"cell": {"a": 4.164, "c": 15.742}, "sites": [["Cs", "2a", 0, 0, 0], ["Rh", "2c", 0, 0.5, 0.25], ["Ir", "2d", 0, 0.5, 0.75], ["Sb", "4e", 0, 0, 0.3471]], "relaxed_in": "r²SCAN+rVV10", "starting_structure": "a calculated one from the Open Quantum Materials Database"}, "ground_state": {"method": "r²SCAN+rVV10", "program": "dft", "energy_above_hull_meV_per_atom": 0, "magnetic_order": "none"}, "notes_on_the_results": {"notes": ["The parameters are for atoms at rest. Velocities are for the γ ray of 73 keV. The splitting has the sign of eQVzz, for the ground level's tabulated quadrupole moment Q of +751 mb (Stone, IAEA, INDC(NDS)-0833, 2021).", "By Löwdin's projections in the DFT code, Ir's d orbitals hold 8.16 electrons, and dxy + dx²−y² − (dxz + dyz)/2 − dz² is −0.13, with z along the axis of Vzz. These counts move charge from anions to cations, so they compare only between sites with like neighbours, and to about 0.03 electron. A positive imbalance makes Vzz more positive, but uneven p orbitals, which aren't counted, often outweigh it.", "The isomer shift is against Ir metal, from the density at the nucleus by a straight line that is fitted to the measured shifts of 7 sites. So few sites make the known error itself unsure, and five of them are complex ions, which we calculated in salts of our own choice."]}, "run_times": {"this_property": ["r²SCAN+rVV10 single point with electric field gradients (5 atoms, 3,087 k-points): 1.9 min on 4 vCPUs (Intel Xeon).", "r²SCAN+rVV10 single point with electric field gradients on a coarser k-mesh as a check (5 atoms, 1,600 k-points): 45 s on 4 vCPUs (Intel Xeon).", "r²SCAN+rVV10 single point (5 atoms, 800 k-points): 46 s on 4 vCPUs (Intel Xeon).", "Together these used 13 vCPU-minutes."]}}